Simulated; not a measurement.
{"formula": "Ca6Pd2Si", "space_group": "P-62m", "property": "relaxed structure and formation energy", "method": {"name": "r²SCAN", "program": "dft", "known_error": "On alloys and other crystals with few anions or none in our tests, it missed measured formation enthalpies by 0.05 eV per atom and volumes by 1.5% on average. Its competing phases and elements may have used any of our builds. Put on one zero, their energies agreed within 0.13 meV per atom in nine of ten, but about one magnetic run in fifty ended in another state."}, "notes": ["A learned potential took the relaxation's first steps, and DFT finished it. No distortion of lower symmetry was looked for, except any that an order of spins or orbitals brings, so the crystal may be unstable against one.", "The hull is built from a list of measured and predicted phases of these elements, in the same method. Most of those were relaxed by a learned potential and then loosely by DFT, which in a few left the potential's cell as it was.", "In our tests the cohesive energies of 22 transition metals missed by 0.4 eV per atom on average, and a compound carries its elements' errors in proportion.", "The states at the Fermi level are averaged over about 0.1 eV.", "A label such as Ca1 counts that element's sites, in the structure's order.", "The formation energy is relative to fcc Ca, fcc Pd (ferromagnetic in r²SCAN, unlike the real metal; the moments lower that metal by about 10 meV per Pd atom) and diamond Si.", "Our list of phases has no other structure of this formula, so none was compared."], "values": {"formation_energy_eV_per_atom": -0.468, "energy_above_hull_meV_per_atom": 75, "cohesive_energy_eV_per_atom": 3.29, "band_gap_eV": 0.0, "states_at_fermi_level_per_eV_per_atom": 0.6, "unenhanced_sommerfeld_coefficient_mJ_per_K2_per_mol_of_atoms": 1.41, "density_g_per_cm3": 3.23, "volume_Å3_per_atom": 27.47, "magnetic_order": "none", "dimensions_of_bonding": 3, "is_polar": false, "nearest_neighbours_Å": {"Ca–Pd": 2.94, "Ca–Si": 3.09}, "neighbours": {"Ca1": "2 Pd at 2.94 Å, 2 Si at 3.09 Å and 8 Ca (2 at 3.49, 2 at 3.51 and 4 at 3.65 Å) [distorted cuboctahedron]", "Ca2": "1 Si at 3.20 Å, 4 Pd at 3.32 Å and 6 Ca (2 at 3.49 and 4 at 3.65 Å)", "Pd": "9 Ca (3 at 2.94 and 6 at 3.32 Å) [tricapped trigonal prism]", "Si": "9 Ca (6 at 3.09 and 3 at 3.20 Å) [tricapped trigonal prism]"}, "lowest_mixture_of_other_formulas": [{"formula": "Ca7Pd3", "space_group": "Pnma", "share_of_atoms": 0.444, "formation_energy_eV_per_atom": -0.503, "structure_is_by_analogy": true}, {"formula": "Ca2Si", "space_group": "Pnma", "share_of_atoms": 0.333, "formation_energy_eV_per_atom": -0.544, "structure_is_from": "the Materials Project"}, {"formula": "Ca3Pd2", "space_group": "R-3", "share_of_atoms": 0.222, "formation_energy_eV_per_atom": -0.621, "structure_is_from": "the Materials Project"}], "energy_above_that_mixture_meV_per_atom": 75}, "structure": {"cell": {"a": 7.819, "c": 4.669}, "sites": [["Ca", "3f", 0.2592, 0, 0], ["Ca", "3g", 0.5909, 0, 0.5], ["Pd", "2c", "1/3", "2/3", 0], ["Si", "1b", 0, 0, 0.5]], "relaxed_in": "r²SCAN", "before_relaxation": {"source": "a calculated one from the Open Quantum Materials Database", "space_group": "P-62m", "cell": {"a": 7.875, "c": 4.607}, "sites": [["Ca", "3f", 0.2575, 0, 0], ["Ca", "3g", 0.5911, 0, 0.5], ["Pd", "2c", "1/3", "2/3", 0], ["Si", "1b", 0, 0, 0.5]]}}, "notes_on_the_results": {"notes": ["No lower state came from starting with parallel or opposed spins."]}, "run_times": {"relaxation_and_ground_state": ["The learned potential PET-MAD, first guess at the structure, which DFT may not use (9 atoms): 14 s on 4 vCPUs (Intel Xeon).", "r²SCAN single point, 9 runs (9 atoms): from 8 s (200 k-points, light settings) to 38 s (200 k-points, spin-polarised, light settings) on 4 vCPUs (AMD EPYC), summing to 2.6 min.", "r²SCAN single point, 2 runs (18 atoms, spin-polarised, light settings): 20 s (100 k-points) and 58 s (144 k-points) on 16 vCPUs (AMD EPYC).", "r²SCAN relaxation (9 atoms, 200 k-points, 5 steps): 15 s on 4 vCPUs (AMD EPYC).", "r²SCAN single point with band energies (9 atoms, 225 k-points, bands at 108 k-points): 15 s on 16 vCPUs (AMD EPYC).", "Together these used 37 vCPU-minutes."]}}